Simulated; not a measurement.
{"formula": "MnFeAl2", "space_group": "Pmmm", "property": "electric field gradients and quadrupole couplings", "method": {"name": "r²SCAN", "program": "dft", "known_error": "In our tests on 74 crystals, none a known magnet or with a U, 83 quadrupole couplings lay typically 10% from the measured ones, but small ones can be far off, and in four salts with nearly degenerate d orbitals Fe's Mössbauer splittings were mostly 1.6 to 3 times too large."}, "notes": ["The gradients are for atoms at rest. Vzz is the tensor's principal value of largest size. A coupling is the size of eQVzz/h, for the isotope's tabulated quadrupole moment Q (Stone, IAEA, INDC(NDS)-0833, 2021).", "The gradients are those of the magnetic state, whose order, uneven filling of the orbitals or slight distortion can give a site a gradient or an asymmetry that the structure's symmetry forbids. Where it makes a site's atoms differ, the largest is given. An NQR line leaves out the hyperfine field of that order, which would split it.", "The remaining notes are on the crystal's structure and ground state.", "r²SCAN puts the magnetic metals Cr, Fe and Co too low in energy beside many of their compounds, so one that has been made can seem unstable, most of all where that element is among its competing phases.", "r²SCAN can give a metal moments that are too large, or that the real one lacks, and can choose the wrong order."], "caution": "Some of these results are doubtful; see the notes after them.", "structure": {"cell": {"a": 2.785, "b": 3.403, "c": 5.592}, "sites": [["Mn", "1a", 0, 0, 0], ["Fe", "1c", 0, 0, 0.5], ["Al", "2t", 0.5, 0.5, 0.2605]], "relaxed_in": "r²SCAN", "starting_structure": "a calculated one from the Alexandria database"}, "values": {"sites": {"Mn": {"Vzz_1e21_V_per_m2": 2.47, "asymmetry": 0.05, "isotope": "55Mn", "quadrupole_coupling_size_MHz": 19.7, "highest_NQR_line_MHz": 5.91}, "Fe": {"Vzz_1e21_V_per_m2": -2.49, "asymmetry": 0.11}, "Al": {"Vzz_1e21_V_per_m2": -0.57, "asymmetry": 0.02, "Vzz_axis": "along b", "isotope": "27Al", "quadrupole_coupling_size_MHz": 2.01, "highest_NQR_line_MHz": 0.604}}}, "ground_state": {"method": "r²SCAN", "program": "dft", "energy_above_hull_meV_per_atom": 29, "magnetic_order": "antiferromagnetic"}, "notes_on_the_results": {"notes": ["By Löwdin's projections, Al's p orbital along the axis of Vzz holds 0.92 electrons, and the two across it 0.81 each on average. These counts move charge from anions to cations, so they compare only between sites with like neighbours, and to about 0.03 electron. In our tests an imbalance of under 0.2 electron followed the gradient poorly.", "At Mn and Fe, a coarser mesh of k-points may change the gradient by up to a quarter, or by 0.04 × 10²¹ V/m² where it is small.", "The remaining notes are on the crystal's structure and ground state.", "The crystal's relaxation began in space group P4/mmm with 4 atoms in the primitive cell, and didn't keep that symmetry.", "The crystal lies 29 meV per atom above another structure of this formula, one from our own calculations in space group I4/mmm.", "Against the structure on which the magnetic orders were first compared, the lowest one's relaxation strains the crystal by up to 11.0%."]}, "run_times": {"this_property": ["r²SCAN single point with electric field gradients, 2 runs (8 atoms, spin-polarised): 33 s (1,664 k-points) and 63 s (3,740 k-points) on 16 vCPUs (AMD EPYC).", "r²SCAN single point (8 atoms, 840 k-points, spin-polarised): 21 s on 16 vCPUs (AMD EPYC).", "Together these used 31 vCPU-minutes."]}}